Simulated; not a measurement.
{"formula": "Ag7AsS6", "space_group": "P2_13", "property": "relaxed structure and ground state", "method": {"name": "AM05", "program": "VASP 6.6.1", "in_general": "The crystal is relaxed with density functional theory in VASP, a plane-wave PAW code, using AM05, a GGA functional, with spin. DFT starts from a learned potential's guess (PET-MAD or PET-OMat) where that lies near the starting structure, and from the starting structure too where the guess goes far. A few collinear magnetic orders are tried wherever a moment survives, and the relaxation keeps the starting symmetry unless such an order lowers it. All this is at 0 K, for perfectly ordered crystals, without zero-point energy, spin–orbit coupling, a Hubbard U or long-range dispersion forces. VASP gives the energies, forces and stresses, and our own optimiser moves the atoms and the cell, with the stress corrected for the finite cutoff."}, "values": {"volume_Å3_per_atom": 20.03, "density_g_per_cm3": 6.06, "band_gap_eV": 0.52, "least_direct_gap_eV": 0.52, "magnetic_order": "none"}, "structure": {"cell": {"a": 10.389}, "sites": [["Ag", "4a", 0.3488, 0.3488, 0.3488], ["Ag", "12b", 0.0143, 0.281, 0.0066], ["Ag", "12b", 0.0738, 0.9003, 0.7375], ["As", "4a", 0.7462, 0.7462, 0.7462], ["S", "4a", 0.2174, 0.2174, 0.2174], ["S", "4a", 0.481, 0.481, 0.481], ["S", "4a", 0.869, 0.869, 0.869], ["S", "12b", 0.1304, 0.1182, 0.8671]], "relaxed_in": "AM05", "starting_structure": "a measured one from the Crystallography Open Database", "before_relaxation": {"space_group": "P2_13", "cell": {"a": 10.475}, "sites": [["Ag", "4a", 0.354, 0.354, 0.354], ["Ag", "12b", 0.009, 0.2733, 0.0185], ["Ag", "12b", 0.0746, 0.9034, 0.7349], ["As", "4a", 0.7527, 0.7527, 0.7527], ["S", "4a", 0.2202, 0.2202, 0.2202], ["S", "4a", 0.4868, 0.4868, 0.4868], ["S", "4a", 0.8736, 0.8736, 0.8736], ["S", "12b", 0.1234, 0.1279, 0.8575]]}}, "measured": ["Measured at an unlisted temperature: a = 10.475 Å (Pertlik, Journal of Solid State Chemistry, 1994; COD 9012202). The relaxed volume is 2.4% smaller. In the measured cell, the relaxed fractional coordinates put every atom within 0.17 Å of its measured place."], "notes_on_the_results": {"notes": ["Relaxed Ag₇AsS₆: space group P2_13, 56 atoms in the primitive cell, 20.03 Å³ per atom, 6.06 g/cm³", "Neighbours: Ag1 has 2 S at 2.36 and 2.38 Å (180° apart) and 3 Ag at 2.95 Å. Ag2 has 4 S (3 at 2.48 to 2.53 and 1 at 3.11 Å) and 2 Ag at 2.93 and 2.97 Å [AgS₄, with angles of 86 to 134°]. Ag3 has 4 S at 2.50 to 2.76 Å and 3 Ag (1 at 2.93, 1 at 2.95 and 1 at 2.97 Å) [AgS₄, with angles of 91 to 135°]. As has 4 S (3 at 2.19 and 1 at 2.21 Å) [AsS₄ tetrahedron]. S1 has 7 Ag (1 at 2.36, 3 at 2.50 and 3 at 3.11 Å). S2 has 7 Ag (1 at 2.38, 3 at 2.49 and 3 at 2.76 Å). S3 and S4 have 1 As at 2.19 to 2.21 Å and 3 Ag at 2.48 to 2.70 Å.", "Elemental S couldn't be calculated in AM05, so there is no formation energy.", "Magnetism: no moments survive from a start with parallel spins.", "Band gap (AM05): 0.52 eV, direct, at Γ."]}, "run_times": {"this_calculation": ["The learned potential PET-MAD, first guess at the structure, which DFT may not use (56 atoms): 13 s on 4 vCPUs (AMD EPYC).", "VASP, AM05 single point, 3 runs (56 atoms): from 8.8 min (4 k-points, spin-polarised, light settings) to 11 min (3×3×3 k-mesh) on 32 vCPUs, summing to 31 min.", "The learned potential PET-OMat, finite-difference Hessian to precondition DFT's relaxation (56 atoms): 17 s on 4 vCPUs (Intel Xeon).", "VASP, AM05 relaxation (56 atoms, 3×3×3 k-mesh, 5 steps): 38 min on 32 vCPUs (AMD EPYC).", "VASP, AM05 single point with band energies (56 atoms, 3×3×3 k-mesh, bands at 24 k-points): 43 min on 32 vCPUs (Intel Xeon).", "Together these used 60 vCPU-hours."]}}